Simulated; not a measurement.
{"formula": "Re2NS2Cl11", "space_group": "C2/c", "property": "relaxed structure and formation energy", "method": {"name": "r²SCAN+rVV10", "program": "dft", "known_error": "On crystals of molecules or chains in our tests, it missed measured formation enthalpies by 0.07 eV per atom and volumes by 3% on average. Its competing phases and elements may have used any of our builds. Put on one zero, their energies agreed within 0.13 meV per atom in nine of ten, but about one magnetic run in fifty ended in another state."}, "notes": ["The values with spin–orbit coupling rest on a further run, with no atom moved and the spins started along c. All the others leave it out.", "The hull is built from a list of measured and predicted phases of these elements, in the same method. Most of those were relaxed by a learned potential and then loosely by DFT, which in a few left the potential's cell as it was.", "In our tests the cohesive energies of 22 transition metals missed by 0.4 eV per atom on average, and a compound carries its elements' errors in proportion.", "The cohesive energy is relative to free atoms, and not to free molecules.", "A label such as Cl1 counts that element's sites, in the structure's order.", "The formation energy is relative to hcp Re, N₂ molecules, orthorhombic S₈ and Cl₂ molecules.", "Our list of phases has no other structure of this formula, so none was compared.", "Without a U, the gap in r²SCAN+rVV10 of a compound with moments on an open d shell can be several times too narrow.", "The magnetic orders were compared without spin–orbit coupling, which is strong on Re, and can change which is lowest.", "r²SCAN+rVV10 can choose the wrong magnetic order, or give one to a crystal that really has none."], "caution": "Some of these results are doubtful; see the notes after them.", "values": {"formation_energy_eV_per_atom": -0.629, "energy_above_hull_meV_per_atom": 50, "cohesive_energy_eV_per_atom": 3.21, "band_gap_eV": 1.14, "gap_is_direct": false, "least_direct_gap_eV": 1.15, "density_g_per_cm3": 3.45, "volume_Å3_per_atom": 25.3, "magnetic_order": "antiferromagnetic", "kind_of_order_is_decided_in_this_method": true, "net_moment_μB_per_formula_unit": 0.0, "formation_energy_with_spin_orbit_eV_per_atom": -0.621, "band_gap_with_spin_orbit_eV": 1.08, "dimensions_of_bonding": 0, "is_polar": false, "nearest_neighbours_Å": {"N–S": 1.54, "S–Cl": 2.01, "Re–Cl": 2.29}, "neighbours": {"Re": "6 Cl at 2.29 to 2.44 Å and 1 Re at 2.68 Å [ReCl₆ octahedron, angles 87 to 95°]", "N": "2 S at 1.54 Å (148° apart)", "S": "1 N at 1.54 Å and 1 Cl at 2.01 Å (N–S–Cl 111°)", "Cl1 and Cl2": "2 Re at 2.43 to 2.44 Å (67° apart)", "Cl3": "1 S at 2.01 Å", "Cl4, Cl5 and Cl6": "1 Re at 2.29 to 2.31 Å"}, "lowest_mixture_of_other_formulas": [{"formula": "ReCl5", "space_group": "P2_1/c", "share_of_atoms": 0.75, "formation_energy_eV_per_atom": -0.857, "structure_is_from": "the Materials Project"}, {"formula": "S2Cl2", "space_group": "Fdd2", "share_of_atoms": 0.125, "formation_energy_eV_per_atom": -0.269, "structure_is_from": "the Materials Project"}, {"formula": "N2", "space_group": "P4_2/mnm", "share_of_atoms": 0.062, "formation_energy_eV_per_atom": -0.047, "structure_is_from": "the Materials Project"}, {"formula": "S", "share_of_atoms": 0.062}], "energy_above_that_mixture_meV_per_atom": 50}, "structure": {"cell": {"a": 11.814, "b": 12.625, "c": 11.364, "beta": 107.19}, "sites": [["Re", "8f", 0.0993, 0.1749, 0.2161], ["N", "4e", 0, 0.7072, 0.25], ["S", "8f", 0.0782, 0.326, 0.8791], ["Cl", "4e", 0, 0.0147, 0.25], ["Cl", "8f", 0.0864, 0.2513, 0.4086], ["Cl", "8f", 0.085, 0.4847, 0.8957], ["Cl", "8f", 0.1182, 0.1015, 0.0377], ["Cl", "8f", 0.1926, 0.3282, 0.1851], ["Cl", "8f", 0.226, 0.4004, 0.6699]], "relaxed_in": "r²SCAN+rVV10", "before_relaxation": {"source": "a measured one from the Crystallography Open Database", "space_group": "C2/c", "cell": {"a": 11.97, "b": 12.88, "c": 11.44, "beta": 107.83}, "sites": [["Re", "8f", 0.0999, 0.1729, 0.2185], ["N", "4e", 0, 0.7242, 0.25], ["S", "8f", 0.0771, 0.3252, 0.8793], ["Cl", "4e", 0, 0.0182, 0.25], ["Cl", "8f", 0.0824, 0.2478, 0.4063], ["Cl", "8f", 0.0821, 0.4788, 0.8939], ["Cl", "8f", 0.1212, 0.1017, 0.0426], ["Cl", "8f", 0.1937, 0.3229, 0.1901], ["Cl", "8f", 0.2277, 0.4005, 0.6655]]}}, "measured": ["Measured at an unlisted temperature: a = 11.970 Å, b = 12.880 Å, c = 11.440 Å and β = 107.83° (Hauck et al., Zeitschrift für anorganische und allgemeine Chemie 510, 180, 1984; COD 1535146). The relaxed volume is 3.6% smaller. In the measured cell, the relaxed fractional coordinates put every atom within 0.22 Å of its measured place. One S atom's nearest N in the measured crystal lies at 1.62 Å, and in the relaxed one those two lie 1.54 Å apart. Either the calculation or the measurement may be at fault, since published coordinates are often much less sure than the cell."], "notes_on_the_results": {"notes": ["DFT reaches this structure both by itself and after a learned potential has taken the relaxation's first steps. No distortion of lower symmetry was looked for, except any that an order of spins or orbitals brings, so the crystal may be unstable against one.", "Some of its opposed spins lie within one molecule or ion, so they may only be paired there, with no long-range order.", "Through its 6 Cl, Re shares a face with 1 Re. That count leaves out N and S.", "The strongest bonds, judged by their lengths, form separate Re₂Cl₉ and NS₂Cl₂ groups, and the shortest contact between those is S–Cl at 3.32 Å.", "The relaxed crystal is itself among the listed phases, one from the Materials Project, and the Materials Project or the COD lists a sample in its space group.", "The band gap is indirect, from the zone-boundary point k = (0.5, 0.5, 0) to the zone-boundary point k = (0, 1, 0). The least direct gap lies at the zone-boundary point k = (0, 1, 0). Here k is in the reciprocal axes of the conventional cell."]}, "run_times": {"relaxation_and_ground_state": ["The learned potential PET-MAD, first guess at the structure, which DFT may not use (32 atoms): 13 s on 4 vCPUs (AMD EPYC).", "r²SCAN+rVV10 single point, 39 runs: from 5 s (32 atoms, 18 k-points, light settings) to 67 s (64 atoms, 8 k-points, spin-polarised, light settings) on 16 vCPUs, summing to 15 min.", "r²SCAN+rVV10 relaxation, 19 runs: from 18 s (32 atoms, 12 k-points, spin-polarised, 6 steps) to 3.9 min (32 atoms, 30 k-points, spin-polarised, 8 steps) on 16 vCPUs, summing to 26 min.", "r²SCAN+rVV10 relaxation (32 atoms, 30 k-points, spin-polarised, 12 steps): 18 min on 16 vCPUs (AMD EPYC).", "r²SCAN+rVV10 single point with band energies, 3 runs (32 atoms, spin-polarised): from 46 s (12 k-points, bands at 12 k-points) to 58 s (50 k-points, bands at 59 k-points) on 16 vCPUs, summing to 2.6 min.", "r²SCAN+rVV10+SOC single point with band energies (32 atoms, 12 k-points, bands at 12 k-points): 38 s on 16 vCPUs (AMD EPYC).", "Together these used 17 vCPU-hours."]}}